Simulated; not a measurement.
{"formula": "Li2CeCl6", "space_group": "P-31c", "property": "band gap", "method": {"name": "HSE06, without phonons or spin–orbit coupling, but for the values that name the coupling", "program": "dft", "known_error": "In our three tests on gaps that end in an empty f level, HSE06 without spin–orbit coupling lay 0 to 1.1 eV above the measured optical gap."}, "notes": ["HSE06's band edges were sought on its k-mesh, at points where the ground state's bands lie at or near their edges, and where its own levels pointed to a narrower gap. So a place that symmetry doesn't fix is usually taken from those bands, and is only rough.", "Coordinates of k are in the reciprocal axes of the conventional cell."], "values": {"band_gap_eV": 3.22, "gap_type": "direct", "valence_top_at": "near k = (0.14, 0.02, 0)", "conduction_bottom_at": "near k = (0.14, 0.02, 0)", "least_direct_gap_eV": 3.22, "band_gap_with_spin_orbit_eV": 3.14}, "structure": {"cell": {"a": 6.517, "c": 11.685}, "sites": [["Li", "2a", 0, 0, 0.25], ["Li", "2c", "1/3", "2/3", 0.25], ["Ce", "2d", "2/3", "1/3", 0.25], ["Cl", "12i", 0.007, 0.3333, 0.1294]], "relaxed_in": "r²SCAN+rVV10", "starting_structure": "a guess, made by putting other elements into another crystal's structure, and relaxing or resizing it with learned potentials"}, "ground_state": {"method": "r²SCAN+rVV10", "program": "dft", "energy_above_hull_meV_per_atom": 19, "band_gap_eV": 1.87, "magnetic_order": "none"}, "notes_on_the_results": {"notes": ["The conduction bands are as low at Γ, to within 0.01 eV.", "The gap with spin–orbit coupling is HSE06's, less the 0.08 eV that the coupling takes from the gap in r²SCAN on this structure."]}, "run_times": {"this_property": ["HSE06 single point with band energies (18 atoms, 32 k-points, bands at 1 k-point): 60 s on 16 vCPUs (AMD EPYC).", "r²SCAN single point, 2 runs (18 atoms): 9 s (32 k-points) and 18 s (144 k-points) on 4 vCPUs (AMD EPYC).", "r²SCAN single point with band energies (18 atoms, 32 k-points, bands at 31 k-points): 7 s on 16 vCPUs (AMD EPYC).", "r²SCAN single point with band energies, 3 runs (18 atoms, 32 k-points): from 13 s (bands at 12 k-points) to 20 s (bands at 15 k-points) on 4 vCPUs, summing to 47 s.", "r²SCAN+SOC single point with band energies (18 atoms, 32 k-points, with a search for the band edges over many further k-points): 17 s on 16 vCPUs (AMD EPYC).", "Together these used 27 vCPU-minutes.", "Of these, the runs added for a study of the band edges with spin–orbit coupling (methods run: r²SCAN, r²SCAN+SOC) used 11 vCPU-minutes.", "A calculation may also rest on runs that weren't added for it."]}}